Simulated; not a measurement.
{"formula": "BaRu(AsO4)2", "space_group": "P-3", "property": "phonon spectrum", "method": {"name": "harmonic phonons by finite displacements in r²SCAN", "program": "The DFT code for the forces and phonopy 4.13 for the dynamical matrices, with our own scripts for the force constants, their interpolation and the sums", "known_error": "In our tests of r²SCAN on magnetic insulators, mostly with a U, the highest optical frequency at Γ, without any longitudinal shift, was typically 1% from the measured one and at worst 35% (17 crystals), and the entropy, which lacks the spins' part, up to 22% too low (4). Those tests had phonopy's usual interpolation, and not this one, which hasn't been tested against measurement. It's least sure for the softest sound waves, which it can make too stiff or too soft, and so for the displacements, above all in layers, chains or molecules."}, "notes": ["The force constants are from frozen waves at 8 distinct wavevectors, on a superlattice that is at least 9 Å across.", "Its magnetic state has less symmetry than its space group, as has any distortion that comes with it, which can split modes, and where it makes two kinds of one named point, the softer is listed.", "The LO–TO splitting is from Born charges and ε∞ found by perturbation theory with PBEsol+U, on the crystal as relaxed in PBEsol+U, with a U of 3.5 eV on Ru, so the longitudinal modes and the highest frequency are less sure than the rest.", "On a superlattice under 10 Å across the displacements may be off by 5% or more, since it has few of the long waves on which they rest.", "The sums over the modes are given whether or not the crystal survives to each temperature, and leave out anharmonicity, thermal expansion and the spins' part.", "An instability between the calculated wavevectors could be missed, as could a weak one to a uniform strain.", "The Debye temperature is that of a Debye spectrum with the same mean frequency, and can lie far from the usual one, which rests on the sound waves.", "The remaining notes are on the crystal's structure and ground state.", "r²SCAN can choose the wrong magnetic order, or give one to a crystal that really has none."], "caution": "The crystal's structure or ground state is in some doubt; see the notes after the results.", "values": {"has_imaginary_modes": false, "highest_frequency_cm-1": 898, "optical_frequencies_at_gamma_cm-1": [67, 74, 88, 92, 121, 137, 159, 162, 201, 219, 248, 268, 276, 297, 307, 319, 331, 338, 355, 422, 462, 480, 492, 509, 521, 726, 730, 748, 786, 801, 842, 860, 896], "frequencies_at_zone_boundary_cm-1": {"L": [23, 63, 71, 81, 95, 98, 123, 136, 153, 172, 189, 198, 214, 214, 242, 253, 271, 297, 304, 325, 351, 374, 391, 462, 479, 503, 545, 552, 738, 739, 747, 788, 802, 854, 866, 866], "A": [46, 48, 52, 56, 60, 80, 100, 107, 164, 172, 175, 190, 198, 256, 277, 280, 286, 318, 323, 328, 342, 353, 422, 460, 491, 497, 515, 525, 726, 730, 749, 801, 828, 842, 897, 898], "M": [53, 60, 64, 77, 81, 102, 120, 132, 159, 174, 183, 199, 207, 210, 249, 252, 266, 309, 318, 346, 360, 362, 396, 463, 478, 513, 533, 557, 731, 752, 780, 795, 804, 853, 867, 872]}, "dispersion_cm-1": {"(ζ, 0, 0)": {"ζ = 0": [0, 0, 0, 70, 78, 90, 92, 121, 138, 159, 172, 201, 219, 251, 269, 287, 297, 308, 324, 338, 354, 355, 422, 462, 480, 492, 514, 543, 730, 745, 782, 801, 835, 842, 860, 896], "ζ = 1/4*": [44, 50, 71, 74, 83, 86, 102, 126, 148, 167, 178, 200, 205, 243, 259, 270, 277, 305, 314, 336, 346, 364, 414, 445, 492, 505, 528, 544, 731, 744, 763, 801, 815, 849, 860, 883], "ζ = 1/2": [60, 61, 65, 78, 86, 106, 109, 129, 153, 190, 190, 198, 202, 214, 253, 254, 258, 285, 309, 339, 344, 372, 400, 458, 479, 508, 544, 552, 737, 737, 747, 795, 802, 854, 861, 867]}, "(ζ, ζ, 0)": {"ζ = 0": [0, 0, 0, 68, 82, 89, 92, 121, 137, 159, 169, 201, 219, 254, 272, 284, 297, 307, 331, 338, 352, 355, 422, 462, 480, 492, 511, 546, 730, 746, 785, 801, 830, 842, 861, 896], "ζ = 1/3*": [52, 65, 75, 78, 80, 106, 120, 143, 152, 167, 191, 201, 211, 217, 225, 250, 277, 304, 328, 336, 346, 361, 407, 433, 485, 530, 533, 546, 724, 748, 756, 788, 809, 859, 863, 867], "ζ = 1/2": [60, 65, 77, 84, 85, 107, 110, 131, 150, 184, 190, 206, 213, 226, 239, 243, 257, 305, 317, 338, 347, 359, 422, 460, 480, 483, 536, 556, 716, 724, 759, 794, 810, 861, 867, 875]}, "(0, 0, ζ)": {"ζ = 0": [0, 0, 0, 68, 74, 92, 121, 127, 138, 159, 162, 201, 219, 249, 270, 277, 297, 314, 320, 333, 338, 355, 422, 462, 492, 495, 515, 524, 726, 730, 749, 801, 828, 842, 894, 896], "ζ = 1/4*": [26, 29, 38, 63, 69, 85, 111, 118, 150, 164, 171, 194, 211, 253, 272, 280, 290, 316, 324, 329, 341, 354, 422, 461, 491, 496, 515, 525, 726, 730, 749, 801, 828, 842, 895, 897], "ζ = 1/2": [46, 48, 52, 56, 60, 80, 100, 107, 164, 172, 175, 190, 198, 256, 277, 280, 286, 318, 323, 328, 342, 353, 422, 460, 491, 497, 515, 525, 726, 730, 749, 801, 828, 842, 897, 898]}}, "density_of_states": {"bin_width_cm-1": 50, "percent_of_modes": [2, 14, 7, 9, 8, 7, 9, 4, 4, 4, 7, 1, 0, 0, 5, 5, 4, 7]}, "mean_frequency_cm-1": 379, "mean_frequency_by_element_cm-1": {"Ba": 75, "Ru": 264, "As": 319, "O": 446}, "debye_temperature_of_the_mean_frequency_K": 726, "widest_gap_cm-1": 156, "branch_groups": [{"branches": 22, "range_cm-1": [0, 374], "kinetic_energy_percent": {"O": 56, "As": 20, "Ba": 14, "Ru": 11}}, {"branches": 6, "range_cm-1": [391, 560], "kinetic_energy_percent": {"O": 79, "As": 11}}, {"branches": 8, "range_cm-1": [716, 898], "kinetic_energy_percent": {"O": 88, "As": 12}}], "zero_point_energy_meV_per_atom": 70.4, "vibrational_free_energy_meV_per_atom": {"50 K": 70, "100 K": 68, "200 K": 56, "298 K": 38, "600 K": -54, "1000 K": -231}, "vibrational_entropy_J_per_K_mol_atoms": {"50 K": 2.4, "100 K": 6.7, "200 K": 14.9, "298 K": 21.6, "600 K": 36.1, "1000 K": 48.1}, "isochoric_heat_capacity_J_per_K_mol_atoms": {"50 K": 4.2, "100 K": 8.8, "200 K": 14.9, "298 K": 18.4, "600 K": 22.7, "1000 K": 24.1}, "isochoric_specific_heat_at_298_K_J_per_g_K": 0.428, "mean_on_site_force_constant_N_per_m": {"Ba": 56, "Ru": 560, "As": 721, "O": 252}, "rms_displacement_along_one_axis_at_298_K_Å": {"Ba": 0.112, "Ru": 0.071, "As": 0.08, "O": 0.119}, "rms_displacement_along_one_axis_at_0_K_Å": {"Ba": 0.043, "Ru": 0.032, "As": 0.036, "O": 0.064}, "rms_displacement_by_axis_at_298_K_Å": {"Ba": {"c": 0.111, "perpendicular to c": 0.113}, "Ru": {"c": 0.08, "perpendicular to c": 0.066}, "As": {"c": 0.091, "perpendicular to c": 0.074}, "O": {"c": 0.134, "perpendicular to c": 0.111}}}, "structure": {"cell": {"a": 4.989, "c": 7.867}, "sites": [["Ba", "1a", 0, 0, 0], ["Ru", "1b", 0, 0, 0.5], ["As", "2d", "1/3", "2/3", 0.2837], ["O", "2d", "1/3", "2/3", 0.0723], ["O", "6g", 0.0235, 0.3233, 0.3455]], "relaxed_in": "r²SCAN", "starting_structure": "a calculated one from the Alexandria database"}, "ground_state": {"method": "r²SCAN", "program": "dft", "energy_above_hull_meV_per_atom": 58, "magnetic_order": "ferromagnetic", "kind_of_order_is_decided_in_this_method": false}, "notes_on_the_results": {"notes": ["For the interpolation, each force constant, apart from the dipoles' part, which is summed by Ewald's method, is shared among its pair's periodic images, with weights that fall as the seventh power of their distance, and the shares are then adjusted to meet Born and Huang's conditions of rotational invariance and zero stress. That leaves the modes at the superlattice's own wavevectors as they were calculated.", "The optical frequencies at Γ are without the shift of the longitudinal modes, which takes none above the highest.", "The zone's boundary is listed only where a wave doubles the cell. The softest mode there has 57% of its kinetic energy on O, 28% on Ba and 15% on As. O moves furthest.", "The forces are those of its calculated ferromagnetic order at 0 K.", "The dispersion's lines are in the reciprocal axes of the conventional cell, and run from Γ up to the wave that doubles the primitive cell. A point with * is interpolated, which is least sure for the lowest branches, and can make a real mode imaginary, or an imaginary one real. At ζ = 0 the longitudinal modes have their shift for that direction. On a superlattice under 10 Å across, a low mode with * can be off by half or more, as one was in our test of HfVGe. The moments make some equivalent directions unlike. Each line is only one of those, and its indices don't say which.", "The remaining notes are on the crystal's structure and ground state.", "The magnetic order is undecided, since the lowest states are too close to rank with confidence.", "A distortion to a lower symmetry strains the crystal by up to 0.2% and shifts atoms by up to 0.06 Å, which is averaged out in the structure that is given.", "Without a U, the gap in r²SCAN of a compound with moments on an open d shell can be several times too narrow.", "The ground state leaves out spin–orbit coupling, which is strong on Ru, and can change or remove the moments, and with them the order and any gap."]}, "run_times": {"this_property": ["r²SCAN single point, 178 runs (spin-polarised): from 36 s (12 atoms, 480 k-points) to 7.0 min (24 atoms, 240 k-points) on 16 vCPUs, summing to 8.3 h.", "PBEsol+U single point, 4 runs (12 atoms, spin-polarised): from 9 s (32 k-points, light settings) to 45 s (75 k-points) on 4 vCPUs (Intel Xeon), summing to 1.7 min.", "PBEsol+U search for the lowest filling of the orbitals, 2 runs (12 atoms, 18 k-points, spin-polarised, light settings): 16 to 73 s each on 4 vCPUs (Intel Xeon).", "PBEsol+U relaxation, 2 runs (12 atoms, spin-polarised): 19 s (256 k-points, 2 steps) and 31 s (75 k-points, 10 steps) on 16 vCPUs (Intel Xeon).", "PBEsol+U single point with band energies, 3 runs (12 atoms, 256 k-points, spin-polarised): from 22 s (bands at 61 k-points) to 32 s (bands at 240 k-points) on 16 vCPUs (Intel Xeon), summing to 76 s.", "PBEsol+U DFPT permittivity and Born charges with their ground state (12 atoms, 168 k-points, further k-points of its own for the field's response, spin-polarised): 4.1 min on 16 vCPUs (Intel Xeon).", "phonopy, phonon spectrum and thermal properties from given force constants (12 atoms): 5 s on 4 vCPUs (AMD EPYC).", "phonopy, phonon spectrum and thermal properties from given force constants (12 atoms): 25 s on 1 vCPU (Intel Xeon).", "phonopy, phonon density of states from given force constants (12 atoms): 11 s on 1 vCPU (Intel Xeon).", "phonopy, phonon dispersion from given force constants (12 atoms): 1 s on 1 vCPU (Intel Xeon).", "Together these used 135 vCPU-hours."]}}